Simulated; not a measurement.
{"formula": "Ta3Sb", "space_group": "Pm-3n", "property": "Seebeck coefficient against doping and temperature", "of": {"carriers": "holes"}, "method": {"name": "Boltzmann equation at a constant relaxation time, on HSE06's bands with spin–orbit coupling, as our own script fitted them to its levels and r²SCAN's", "program": "The DFT code and BoltzTraP2 26.3.1", "known_error": "In our tests on five undoped semimetals at 300 K, it had the wrong sign in two, and missed the measured coefficients by 8 to 79 μV/K, while it gave another, Fe₂VAl, a false gap of about 1 eV. In later tests with the DFT code on ScAs and WSi₂, whose bands overlap by over 1 eV, it had the right signs, and missed their small coefficients by up to 7 μV/K. Our only test on a doped crystal whose bands overlap by over 0.1 eV in r²SCAN was Cu₃SbSe₄, which is really a semiconductor, and there it missed measured coefficients by up to 370 μV/K."}, "notes": ["BoltzTraP2 interpolated the bands from 463 k-points that symmetry leaves distinct, and misses further points near the edges by about 2 meV.", "Each mass is that of one parabolic band with as many holes and the same conductivity or Seebeck coefficient. Those are of the holes alone, and count the undoped crystal's own among them.", "While one sign of carrier conducts, the coefficient depends on how the relaxation time changes with energy, and not on its length. The second set of values has scattering in proportion to the density of states, which in doped crystals missed measurements by more, nearly always falling short, and sometimes had the wrong sign. Among undoped semimetals it had the measured sign in CoSi, NbP, NbAs, TaAs and ScAs, but on r²SCAN's bands not in Fe₂VAl.", "Doping only moves the Fermi level in the static crystal's bands, which is crude at 10²¹ per cm³. Phonon drag and polarons are left out, and whether the crystal can be so doped or so heated isn't calculated."], "caution": "Some of these results are doubtful; see the notes after them.", "values": {"net_doping_per_cm3": [1e+18, 1e+19, 1e+20, 1e+21], "seebeck_coefficient_microvolt_per_K": {"300 K": [-1, -1, 2, 34], "600 K": [5, 6, 11, 51], "900 K": [10, 11, 16, 56]}, "seebeck_coefficient_with_scattering_by_density_of_states_microvolt_per_K": {"300 K": [-21, -21, -18, 12], "600 K": [-35, -35, -32, -1], "900 K": [-42, -42, -40, -19]}, "conductivity_over_relaxation_time_1e18_per_ohm_m_s": {"300 K": [51, 51, 51, 62], "600 K": [59, 59, 59, 70], "900 K": [70, 70, 70, 79]}, "undoped_seebeck_coefficient_microvolt_per_K": {"300 K": -1, "600 K": 5, "900 K": 10}, "undoped_seebeck_coefficient_with_scattering_by_density_of_states_microvolt_per_K": {"300 K": -21, "600 K": -35, "900 K": -42}, "undoped_conductivity_over_relaxation_time_1e18_per_ohm_m_s": {"300 K": 51, "600 K": 59, "900 K": 70}, "undoped_carriers_of_each_sign_per_cm3": {"300 K": 4.8e+20, "600 K": 5.7e+20, "900 K": 7.3e+20}, "fermi_level_below_the_valence_band_top_eV": {"300 K": [0.2, 0.2, 0.21, 0.29], "600 K": [0.19, 0.19, 0.2, 0.28], "900 K": [0.18, 0.18, 0.19, 0.26]}, "conductivity_mass_in_electron_masses": {"300 K": [0.43, 0.43, 0.44, 0.55], "600 K": [0.49, 0.49, 0.5, 0.58], "900 K": [0.56, 0.56, 0.57, 0.63]}, "seebeck_mass_in_electron_masses": {"300 K": [1.1, 1.1, 1.1, 1.8], "600 K": [1.4, 1.4, 1.5, 1.9], "900 K": [1.7, 1.7, 1.7, 2.0]}, "highest_power_factor_over_relaxation_time_1e10_W_per_m_K2_s": {"300 K": 7.0, "600 K": 18, "900 K": 25}, "doping_at_that_power_factor_per_cm3": {"300 K": 1e+21, "600 K": 1e+21, "900 K": 1e+21}, "seebeck_coefficient_at_that_power_factor_microvolt_per_K": {"300 K": 34, "600 K": 51, "900 K": 56}, "overlap_of_these_bands_eV": 0.32}, "structure": {"cell": {"a": 5.27}, "sites": [["Ta", "6c", 0.25, 0, 0.5], ["Sb", "2a", 0, 0, 0]], "relaxed_in": "r²SCAN", "starting_structure": "a measured one from the Crystallography Open Database"}, "ground_state": {"method": "r²SCAN", "program": "dft", "energy_above_hull_meV_per_atom": 0, "magnetic_order": "none"}, "notes_on_the_results": {"notes": ["The bands are r²SCAN's, corrected by a fit to HSE06's own levels at 48 k-points. Near the edges the fit misses a point that is left out of it by about 18 meV, on average.", "The bands have an overlap of 0.32 eV, against an overlap of 0.34 eV in r²SCAN with spin–orbit coupling. A narrow gap or an overlap can change much with the method, and these results with it.", "Within 0.3 eV of their top, the valence bands have maxima at a point near k = (0.5, 0.5, 0.04) (6 valleys), at M (3 valleys, 0.07 eV lower) and at M (3 valleys, 0.29 eV lower). Here k is in the reciprocal axes of the conventional cell. Near the valence band's top the fit misses one of HSE06's own levels by 40 meV, so a valley there may be only the fit's, and the holes' masses and coefficients may be well off. Valleys with a barrier of under 15 meV between them count as one.", "If the real crystal has a gap, even HSE06 may leave it too narrow or closed, since the structure was relaxed without one, which can move the bonds that set it.", "The undoped crystal's own electrons and holes change the coefficient by 10 μV/K or more up to 10²¹ per cm³ at 300 K, up to 10²¹ at 600 K and up to 10²¹ at 900 K, and the second set's often at heavier doping and lower temperature too. Those values, of which some even have their sign reversed, hang on the overlap, and on giving electrons and holes the same relaxation time.", "The undoped values hang on the overlap, and the coefficient above all on the assumption that electrons and holes have the same relaxation time. At 600 and 900 K the two sets disagree even in its sign, so the bands alone don't settle it.", "The highest power factor is sought among the dopings of 10¹⁷ to 10²¹ per cm³ that give the coefficient the carriers' own sign, and leave the Fermi level within 0.5 eV of the overlap. At 300, 600 and 900 K it is still rising at one of those limits. At 300, 600 and 900 K its coefficient is under 100 μV/K in size, so the carriers' own conduction of heat would leave a poor thermoelectric."]}, "run_times": {"this_property": ["r²SCAN+SOC single point with band energies, 8 runs (8 atoms, 500 k-points): from 10 s (bands at 6 k-points) to 24 s (bands at 110 k-points) on 16 vCPUs (AMD EPYC), summing to 2.2 min.", "Gaussian-process model of a hybrid's correction to the bands, 4 runs: 2 to 4 s each on 4 vCPUs (AMD EPYC), summing to 12 s.", "HSE06+SOC single point with band energies, 3 runs (8 atoms, 32 k-points, light settings): from 4.3 min (bands at 12 k-points) to 6.1 min (bands at 18 k-points) on 16 vCPUs (AMD EPYC), summing to 15 min.", "BoltzTraP2, band interpolation and Boltzmann transport (8 atoms, 10 bands, 463 irreducible k-points): 10 s on 4 vCPUs (AMD EPYC).", "BoltzTraP2, band interpolation and search for valleys (8 atoms, 10 bands, 463 irreducible k-points): 14 s on 4 vCPUs (AMD EPYC).", "Together these used 4.7 vCPU-hours."]}}